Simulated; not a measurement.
{"formula": "Fe3CuSb8", "space_group": "P2/m", "property": "magnetic moments under pressure", "method": {"name": "r²SCAN, from cells of slightly less and more volume with the shape and atoms relaxed, at 0 K", "program": "dft", "known_error": "In our tests of r²SCAN on three strongly magnetic metals, the net moment's fall with pressure was within 12% of the measured one in two of them, but three times too small in YFe₂, and in 29 crystals whose d ln m/d ln V was 1 or more, another meta-GGA found no magnetic order in half, and typically differed by a factor of two in the rest."}, "notes": ["The values leave out spin–orbit coupling.", "The remaining notes are on the crystal's structure and ground state.", "r²SCAN puts the magnetic metals Cr, Fe and Co too low in energy beside many of their compounds, so one that has been made can seem unstable, most of all where that element is among its competing phases.", "r²SCAN can give a metal moments that are too large, or that the real one lacks, and can choose the wrong order."], "caution": "Some of these results are doubtful; see the notes after them.", "values": {"log_moment_slope_with_log_volume": null, "hydrostatic_bulk_modulus_GPa": null}, "structure": {"cell": {"a": 5.698, "b": 3.45, "c": 13.054, "beta": 90.04}, "sites": [["Fe", "1a", 0, 0, 0], ["Fe", "2n", 0.4973, 0.5, 0.7501], ["Cu", "1c", 0, 0, 0.5], ["Sb", "2m", 0.1974, 0, 0.6855], ["Sb", "2m", 0.2058, 0, 0.1792], ["Sb", "2n", 0.3028, 0.5, 0.928], ["Sb", "2n", 0.3161, 0.5, 0.4257]], "relaxed_in": "r²SCAN", "starting_structure": "a calculated one, made by putting other elements into a structure from the Materials Project or the Crystallography Open Database and relaxing it with the learned potential PET-OMat"}, "ground_state": {"method": "r²SCAN", "program": "dft", "energy_above_hull_meV_per_atom": 81, "magnetic_order": "antiferromagnetic"}, "notes_on_the_results": {"notes": ["Under pressure the cell's shape doesn't follow smoothly, so the numbers that follow may be far off, and don't count as results. With 2% less and more volume (steps of 0.02 in ln V), and the shape and atoms relaxed, in the same magnetic order, the pressure changes by +1.93 and −1.14 GPa, which is a bulk modulus of 77.0 GPa. Each 1% of volume changes a by −0.24%, b by 1.28% and c by −0.03%, and the angles too. The integral of the spin density's size, which is 0.52 μB per atom, changes by −6.91% when squeezed and by +8.29% when stretched, so d ln m/d ln V is 3.80.", "Its elastic constants didn't settle whether the structure is mechanically stable, and these results are for it with its symmetry kept."]}, "run_times": {"this_property": ["r²SCAN relaxation in a fixed cell, 9 runs (24 atoms, 168 k-points, spin-polarised): from 2.2 min (4 steps) to 3.9 min (5 steps) on 16 vCPUs (AMD EPYC), summing to 25 min."]}}